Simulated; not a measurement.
{"formula": "Sr3ZnPdO6", "space_group": "R-3c", "property": "electric field gradients and quadrupole couplings", "method": {"name": "r²SCAN", "program": "dft", "known_error": "In our tests on 74 crystals, 83 quadrupole couplings of various elements lay typically 10% from the measured ones, and within 25% four times in five, though small ones can be far off."}, "notes": ["The gradients are for atoms at rest. Vzz is the tensor's principal value of largest size. A coupling is the size of eQVzz/h, for the isotope's tabulated quadrupole moment Q (Stone, IAEA, INDC(NDS)-0833, 2021).", "The remaining notes are on the crystal's structure and ground state.", "The gap of an oxide of Zn, Cd, In or tetravalent Sn in r²SCAN is often half the real one."], "structure": {"cell": {"a": 9.607, "c": 11.12}, "sites": [["Sr", "18e", 0.3658, 0, 0.25], ["Zn", "6a", 0, 0, 0.25], ["Pd", "6b", 0, 0, 0], ["O", "36f", 0.0211, 0.1731, 0.3871]], "relaxed_in": "r²SCAN", "starting_structure": "a guess, made by putting other elements into another crystal's structure, and relaxing or resizing it with learned potentials"}, "values": {"sites": {"Sr": {"Vzz_1e21_V_per_m2": 4.15, "asymmetry": 0.46, "isotope": "87Sr", "quadrupole_coupling_size_MHz": 30.6, "highest_NQR_line_MHz": 5.02}, "Zn": {"Vzz_1e21_V_per_m2": -3.89, "asymmetry": 0.0, "Vzz_axis": "along c", "isotope": "67Zn", "quadrupole_coupling_size_MHz": 11.5, "highest_NQR_line_MHz": 3.44}, "Pd": {"Vzz_1e21_V_per_m2": null}, "O": {"Vzz_1e21_V_per_m2": 10.4, "asymmetry": 0.44, "isotope": "17O", "quadrupole_coupling_size_MHz": 6.42, "highest_NQR_line_MHz": 1.86}}}, "ground_state": {"method": "r²SCAN", "program": "dft", "energy_above_hull_meV_per_atom": 0, "magnetic_order": "none"}, "notes_on_the_results": {"notes": ["In 10²¹ V/m², Vzz comes out as +0.93 (asymmetry 0.00) at Pd. That isn't given as a value, since it's what is left of large parts that cancel, on which our codes have disagreed."]}, "run_times": {"this_property": ["r²SCAN single point with electric field gradients (22 atoms, 128 k-points): 16 s on 4 vCPUs (AMD EPYC)."]}}